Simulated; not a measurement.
{"formula": "C4H8Cl4N3O2P3", "space_group": "Cc", "property": "orbital make-up of the electronic states", "method": {"name": "r²SCAN+rVV10, with Löwdin's projections of the states", "program": "our DFT code", "known_error": "In our tests on 61 crystals, our DFT code and VASP agreed within 0.05 eV on a centre and 1 point on a share nine times in ten, but another choice of orbitals often changes a share by 10 to 60% of itself, and typically moves a centre by 0.1 eV, or by 0.3 for an early metal's d and 0.7 for a metal's p."}, "notes": ["Our DFT code projects the states on free atoms' orbitals, made orthogonal by Löwdin's method, and our own script averages over energy, so counts and shares are approximate.", "A shell's centre is the mean energy of the middle 80% of its filled states, over all its element's atoms, and its marks are the means around their 10% and 90% points. Its count includes its share of the bonds, so a formally empty shell has one too.", "Energies are from the valence-band top, and states are counted down to −12 eV. A shell may have gaps between its marks, so its centre is a mean and needn't be a level. Weight in a distant band can pull a mark far out, and the centre too.", "The shares of the highest filled and the lowest empty state are means over any states that are degenerate with them. Those within 0.3 eV can differ, since a flatter band nearby can outweigh that state.", "The remaining notes are on the crystal's structure and ground state.", "In a crystal of molecules, the gap in r²SCAN+rVV10 was typically 35 to 45% narrower than by G₀W₀ in our tests."], "caution": "Some of these results are doubtful; see the notes after them.", "structure": {"cell": {"a": 14.617, "b": 5.993, "c": 15.366, "beta": 109.48}, "sites": [["C", "4a", 0, 0.0745, 0], ["C", "4a", 0.0163, 0.1756, 0.5015], ["C", "4a", 0.0461, 0.2637, 0.6001], ["C", "4a", 0.4249, 0.2069, 0.942], ["H", "4a", -0.006, 0.2151, 0.6337], ["H", "4a", 0.0506, 0.4455, 0.601], ["H", "4a", 0.0661, 0.1643, 0.037], ["H", "4a", 0.074, 0.2083, 0.4725], ["H", "4a", 0.1169, 0.1983, 0.6415], ["H", "4a", 0.3659, 0.227, 0.9703], ["H", "4a", 0.4375, 0.0299, 0.935], ["H", "4a", 0.4439, 0.3826, 0.53], ["P", "4a", 0.1918, 0.2616, 0.2995], ["P", "4a", 0.2783, 0.2622, 0.1659], ["P", "4a", 0.3752, 0.4479, 0.3359], ["O", "4a", 0.3919, 0.2932, 0.8477], ["O", "4a", 0.47, 0.3406, 0.4055], ["N", "4a", 0.1855, 0.2226, 0.1952], ["N", "4a", 0.2846, 0.3778, 0.3666], ["N", "4a", 0.3702, 0.3807, 0.2344], ["Cl", "4a", 0.0722, 0.4281, 0.2983], ["Cl", "4a", 0.171, 0.0339, 0.8528], ["Cl", "4a", 0.2356, 0.4295, 0.0451], ["Cl", "4a", 0.3175, 0.0326, 0.6254]], "relaxed_in": "r²SCAN+rVV10", "starting_structure": "a measured one from the Crystallography Open Database"}, "values": {"filled_shells": {"C 2p": {"electrons_per_atom": 3.0, "centre_eV": -4.1, "lower_mark_eV": -8.3, "upper_mark_eV": -1.3}, "H 1s": {"electrons_per_atom": 0.8, "centre_eV": -4.61, "lower_mark_eV": -10.8, "upper_mark_eV": -1.3}, "P 3p": {"electrons_per_atom": 1.5, "centre_eV": -5.83, "lower_mark_eV": -8.9, "upper_mark_eV": -2.6}, "O 2p": {"electrons_per_atom": 4.8, "centre_eV": -3.81, "lower_mark_eV": -9.0, "upper_mark_eV": -0.7}, "N 2p": {"electrons_per_atom": 4.4, "centre_eV": -2.62, "lower_mark_eV": -8.3, "upper_mark_eV": -0.4}, "Cl 3p": {"electrons_per_atom": 5.2, "centre_eV": -2.64, "lower_mark_eV": -5.6, "upper_mark_eV": -1.1}}, "shares_within_0.3_eV_of_the_valence_band_top_percent": {"N 2p": 49, "O 2p": 25, "Cl 3p": 17, "C 2p": 4, "H 1s": 2, "P 3p": 2, "the rest": 2}, "shares_within_0.3_eV_of_the_conduction_band_bottom_percent": {"Cl 3p": 38, "P 3p": 17, "N 2p": 1, "H 1s": 1, "C 2p": 1, "O 2p": 1, "the rest": 42}, "shares_of_the_highest_filled_state_percent": {"N 2p": 46, "O 2p": 24, "Cl 3p": 21, "C 2p": 3, "H 1s": 2, "P 3p": 1, "the rest": 2}, "shares_of_the_lowest_empty_state_percent": {"Cl 3p": 38, "P 3p": 18, "N 2p": 1, "H 1s": 1, "O 2p": 1, "C 2p": 1, "the rest": 41}}, "ground_state": {"method": "r²SCAN+rVV10", "program": "our DFT code", "energy_above_hull_meV_per_atom": 176, "magnetic_order": "none"}, "notes_on_the_results": {"notes": ["What a shell has below the lowest energy that is counted, as in the 2s bands of N, O and F, is left out, so its count can be short. That limit may run through a band here, so the marks and centres of H 1s may depend on it.", "The rest of the states lies in shells that aren't named, such as most elements' outer s, or in no orbital, as between the atoms. At the conduction-band bottom it is so large that the named shells are a poor description."]}, "run_times": {"this_property": ["Our DFT code, r²SCAN+rVV10 single point with density of states (48 atoms, 5×5×5 k-mesh, 11×11×11 k-mesh for the density of states): 30 min on 16 vCPUs (AMD EPYC)."]}}